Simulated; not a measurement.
{"formula": "C18H10Cl2CuN4", "space_group": "P-1", "property": "relaxed structure and formation energy", "method": {"name": "r²SCAN+rVV10", "program": "dft", "known_error": "On molecular and organic crystals with hydrogen in our tests, none with a Hubbard U, it put 14 formation energies 0.1 eV per atom below their measured enthalpies, and made volumes 5% too small, on average. Its competing phases and elements may have used any of our builds. Put on one zero, their energies agreed within 0.13 meV per atom in nine of ten, but about one magnetic run in fifty ended in another state."}, "notes": ["The hull is built from a list of measured and predicted phases of these elements, in the same method. Most of those were relaxed by a learned potential and then loosely by DFT, which in a few left the potential's cell as it was.", "In our tests the cohesive energies of 22 transition metals missed by 0.4 eV per atom on average, and a compound carries its elements' errors in proportion.", "The formation energy leaves out zero-point energy, which matters with so much hydrogen.", "The cohesive energy is relative to free atoms, and not to free molecules.", "An organic compound can lie far above the hull and still keep, since its bonds change only over high barriers.", "The groups are judged by their atoms' distances, and leave out bonds to metals.", "A label such as C1 counts that element's sites, in the structure's order.", "The formation energy is relative to fcc Cu, graphite, N₂ molecules, H₂ molecules and Cl₂ molecules.", "Our list of phases has no other structure of this formula, so none was compared.", "r²SCAN binds monovalent Cu in halides too weakly against divalent Cu and the metal, by 0.3 to 0.5 eV for each Cu atom in our tests against measurement. So it makes the real CuCl, CuBr and CuI unstable, and halides with less Cu too stable.", "Without a U, the gap in r²SCAN+rVV10 of a compound with moments on an open d shell can be several times too narrow.", "r²SCAN+rVV10 can choose the wrong magnetic order, or give one to a crystal that really has none."], "caution": "Some of these results are doubtful; see the notes after them.", "structure": {"cell": {"a": 7.025, "b": 7.803, "c": 14.499, "alpha": 99.94, "beta": 100.62, "gamma": 98.34}, "sites": [["Cu", "2i", 0.2397, 0.4488, 0.4833], ["C", "2i", 0.01, 0.6043, 0.7005], ["C", "2i", 0.063, 0.399, 0.8439], ["C", "2i", 0.0647, 0.6789, 0.2489], ["C", "2i", 0.0763, 0.8541, 0.6388], ["C", "2i", 0.0915, 0.5756, 0.3182], ["C", "2i", 0.1344, 0.6832, 0.7894], ["C", "2i", 0.1574, 0.5812, 0.8644], ["C", "2i", 0.1663, 0.8539, 0.2724], ["C", "2i", 0.2058, 0.9415, 0.7247], ["C", "2i", 0.2028, 0.3746, 0.9948], ["C", "2i", 0.233, 0.8574, 0.8011], ["C", "2i", 0.2352, 0.2728, 0.066], ["C", "2i", 0.2833, 0.9174, 0.3626], ["C", "2i", 0.2921, 0.5586, 0.0163], ["C", "2i", 0.3014, 0.805, 0.4277], ["C", "2i", 0.3491, 0.3505, 0.1548], ["C", "2i", 0.4089, 0.6341, 0.1089], ["C", "2i", 0.4365, 0.5323, 0.1766], ["N", "2i", 0.0215, 0.3096, 0.3724], ["N", "2i", 0.0873, 0.2986, 0.9085], ["N", "2i", 0.2099, 0.6376, 0.4057], ["N", "2i", 0.2672, 0.6589, 0.9499], ["H", "2i", 0.0487, 0.9177, 0.5782], ["H", "2i", 0.1496, 0.9358, 0.2193], ["H", "2i", 0.1665, 0.134, 0.0481], ["H", "2i", 0.2801, 0.0752, 0.7289], ["H", "2i", 0.3291, 0.9211, 0.8696], ["H", "2i", 0.3603, 0.0533, 0.3839], ["H", "2i", 0.3748, 0.2746, 0.2103], ["H", "2i", 0.3918, 0.8494, 0.4991], ["H", "2i", 0.4735, 0.7735, 0.1235], ["H", "2i", 0.4757, 0.4111, 0.7517], ["Cl", "2i", 0.2288, 0.2333, 0.5671], ["Cl", "2i", 0.4659, 0.6336, 0.606]], "relaxed_in": "r²SCAN+rVV10", "before_relaxation": {"source": "a measured one from the Crystallography Open Database", "space_group": "P-1", "cell": {"a": 7.221, "b": 7.923, "c": 14.618, "alpha": 98.36, "beta": 101.48, "gamma": 99.55}, "sites": [["Cu", "2i", 0.244, 0.4503, 0.4826], ["C", "2i", 0.006, 0.6021, 0.7019], ["C", "2i", 0.0614, 0.3994, 0.8463], ["C", "2i", 0.0682, 0.6781, 0.2453], ["C", "2i", 0.0684, 0.8486, 0.6389], ["C", "2i", 0.0964, 0.5768, 0.3148], ["C", "2i", 0.1316, 0.6796, 0.789], ["C", "2i", 0.1558, 0.5777, 0.8644], ["C", "2i", 0.1696, 0.8495, 0.2674], ["C", "2i", 0.1983, 0.9347, 0.7227], ["C", "2i", 0.202, 0.376, 0.9969], ["C", "2i", 0.2286, 0.8501, 0.7985], ["C", "2i", 0.2341, 0.2764, 0.0693], ["C", "2i", 0.2897, 0.9115, 0.3553], ["C", "2i", 0.2926, 0.5556, 0.0156], ["C", "2i", 0.3094, 0.7998, 0.4204], ["C", "2i", 0.349, 0.3531, 0.1558], ["C", "2i", 0.4107, 0.63, 0.1067], ["C", "2i", 0.4374, 0.5301, 0.1748], ["N", "2i", 0.0278, 0.3123, 0.3718], ["N", "2i", 0.0848, 0.3, 0.9115], ["N", "2i", 0.2172, 0.6352, 0.4013], ["N", "2i", 0.2681, 0.655, 0.9482], ["H", "2i", 0.0485, 0.9071, 0.5882], ["H", "2i", 0.156, 0.9217, 0.2227], ["H", "2i", 0.1768, 0.1589, 0.0578], ["H", "2i", 0.2639, 0.0482, 0.7275], ["H", "2i", 0.3132, 0.9065, 0.8554], ["H", "2i", 0.3569, 0.0264, 0.3714], ["H", "2i", 0.3694, 0.2872, 0.2032], ["H", "2i", 0.391, 0.8428, 0.48], ["H", "2i", 0.4702, 0.7471, 0.1201], ["H", "2i", 0.4848, 0.4203, 0.7655], ["Cl", "2i", 0.218, 0.2422, 0.5706], ["Cl", "2i", 0.468, 0.6359, 0.6028]]}}, "values": {"formation_energy_eV_per_atom": -0.042, "energy_above_hull_meV_per_atom": 233, "cohesive_energy_eV_per_atom": 5.41, "band_gap_eV": 1.56, "gap_is_direct": false, "least_direct_gap_eV": 1.58, "density_g_per_cm3": 1.83, "volume_Å3_per_atom": 10.81, "magnetic_order": "antiferromagnetic", "kind_of_order_is_decided_in_this_method": true, "net_moment_μB_per_formula_unit": 0.0, "covalent_groups_of_non_metals_per_formula_unit": {"C18H10N4": 1}, "dimensions_of_bonding": 0, "is_polar": false, "nearest_neighbours_Å": {"C–H": 1.08, "C–N": 1.32, "C–C": 1.37, "Cu–N": 2.01, "Cu–Cl": 2.24}, "neighbours": {"Cu": "2 N at 2.01 and 2.03 Å (81° apart) and 3 Cl (1 at 2.24, 1 at 2.28 and 1 at 2.73 Å) [CuN₂Cl₃ square pyramid]", "C1, C2, C5, C7, C10 and C14": "1 N at 1.32 to 1.35 Å and 2 C at 1.40 to 1.45 Å", "C3 and C6": "3 C at 1.40 to 1.45 Å", "C4 and C15": "1 H at 1.08 Å, 1 N at 1.33 Å and 1 C at 1.40 Å (N–C–C 122°)", "C8, C9, C11, C12, C13, C16, C17 and C18": "1 H at 1.08 to 1.09 Å and 2 C at 1.37 to 1.42 Å (C–C–C 119 to 121°)", "N1 and N3": "2 C at 1.33 to 1.35 Å (119° apart) and 1 Cu at 2.01 to 2.03 Å", "N2 and N4": "2 C at 1.32 to 1.34 Å (117° apart)", "H1, H2, H3, H4, H5, H6, H7, H8, H9 and H10": "1 C at 1.08 to 1.09 Å", "Cl1": "1 Cu at 2.24 Å", "Cl2": "2 Cu at 2.28 and 2.73 Å (90° apart)"}, "shortest_distances_of_other_pairs_Å": {"Cu–C": 2.83, "Cu–Cu": 3.55}, "lowest_mixture_of_other_formulas": [{"formula": "C", "share_of_atoms": 0.486}, {"formula": "NH4Cl", "space_group": "P-43m", "share_of_atoms": 0.343, "formation_energy_eV_per_atom": -0.706, "structure_is_from": "the Materials Project"}, {"formula": "C3H6N6", "space_group": "P2_1/c", "share_of_atoms": 0.143, "formation_energy_eV_per_atom": -0.23}, {"formula": "Cu", "share_of_atoms": 0.029}], "energy_above_that_mixture_meV_per_atom": 233}, "measured": ["Measured at an unlisted temperature: a = 7.221 Å, b = 7.923 Å, c = 14.618 Å, α = 98.36°, β = 101.48° and γ = 99.55° (Han, Acta Crystallographica E, 2006; COD 2210298). The relaxed volume is 4.8% smaller. In the measured cell, the relaxed fractional coordinates put every atom but H within 0.14 Å of its measured place, and every H within 0.28 Å. A measured place of H is often rough, above all where it was found with X-rays, which hardly see H and put it too near the atom that it is bonded to."], "notes_on_the_results": {"notes": ["DFT reaches this structure both by itself and after a learned potential has taken the relaxation's first steps. No distortion of lower symmetry was looked for, except any that an order of spins or orbitals brings, so the crystal may be unstable against one.", "Some of its opposed spins lie within one molecule or ion, so they may only be paired there, with no long-range order.", "Through its 2 N and 3 Cl, Cu shares an edge with 1 Cu. That count leaves out C.", "The strongest bonds, judged by their lengths, form separate Cu₂C₃₆N₈H₂₀Cl₄ groups, and the shortest contact between those is H–H at 2.14 Å. Between atoms other than H it is C–C at 3.23 Å.", "The band gap is indirect, from the zone-boundary point k = (0.5, −0.5, 0) to the zone-boundary point k = (0.5, 0, −0.5). The least direct gap lies at the zone-boundary point k = (0.5, −0.5, 0). Here k is in the reciprocal axes of the conventional cell."]}, "run_times": {"relaxation_and_ground_state": ["The learned potential PET-MAD, first guess at the structure, which DFT may not use (70 atoms): 32 s on 4 vCPUs (Intel Xeon).", "r²SCAN+rVV10 single point, 24 runs: from 5 s (70 atoms, 12 k-points, light settings) to 87 s (140 atoms, 6 k-points, spin-polarised, light settings) on 16 vCPUs, summing to 11 min.", "r²SCAN+rVV10 relaxation, 5 runs (70 atoms, spin-polarised): from 31 s (18 k-points, 2 steps) to 1.9 min (60 k-points, 2 steps) on 16 vCPUs (Intel Xeon), summing to 6.1 min.", "r²SCAN+rVV10 single point with band energies, 2 runs (70 atoms, 60 k-points, spin-polarised): 3.0 min (bands at 95 k-points) and 3.9 min (bands at 67 k-points) on 16 vCPUs (Intel Xeon).", "Together these used 6.4 vCPU-hours."]}}